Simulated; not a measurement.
{"formula": "Ba3Bi", "space_group": "P2_1/m", "property": "magnetic moments under pressure", "method": {"name": "r²SCAN+rVV10, from cells of slightly less and more volume with the shape and atoms relaxed, at 0 K", "program": "dft", "known_error": "In our tests of r²SCAN on three strongly magnetic metals, the net moment's fall with pressure was within 12% of the measured one in two of them, but three times too small in YFe₂, and in 29 crystals whose d ln m/d ln V was 1 or more, another meta-GGA found no magnetic order in half, and typically differed by a factor of two in the rest."}, "notes": ["Its molecules, chains or layers are only weakly bound to one another, so the modulus, and any slope per GPa, is rough.", "The values leave out spin–orbit coupling."], "caution": "The crystal's structure or ground state is in some doubt; see the notes after the results.", "values": {"log_moment_slope_with_log_volume": 0.07, "hydrostatic_bulk_modulus_GPa": 14.1}, "structure": {"cell": {"a": 7.819, "b": 4.787, "c": 11.408, "beta": 99.28}, "sites": [["Ba", "2e", 0.0591, 0.25, 0.3322], ["Ba", "2e", 0.5841, 0.25, 0.3396], ["Ba", "2e", 0.7325, 0.25, 0.9388], ["Bi", "2e", 0.2227, 0.25, 0.8339]], "relaxed_in": "r²SCAN+rVV10", "starting_structure": "a calculated one from the Alexandria database"}, "ground_state": {"method": "r²SCAN+rVV10", "program": "dft", "energy_above_hull_meV_per_atom": 90, "magnetic_order": "ferromagnetic", "kind_of_order_is_decided_in_this_method": false}, "notes_on_the_results": {"notes": ["With 2% less and more volume (steps of 0.02 in ln V), and the shape and atoms relaxed, in the same magnetic order, the pressure changes by +0.30 and −0.27 GPa, which is a bulk modulus of 14.1 GPa. Each 1% of volume changes a by 0.45%, b by 0.24% and c by 0.35%, and the angles too.", "The integral of the spin density's size, which is 0.43 μB per atom, changes by −0.19% when squeezed and by +0.10% when stretched, so d ln m/d ln V is 0.07. The net moment changes by −0.002 and +0.003 μB per formula unit.", "The remaining notes are on the crystal's structure and ground state.", "DFT often gives a metal weak moments that the real one lacks, so this one's may not be real."]}, "run_times": {"this_property": ["r²SCAN+rVV10 relaxation in a fixed cell, 9 runs (8 atoms, 240 k-points, spin-polarised): from 39 s (1 step) to 2.2 min (4 steps) on 16 vCPUs (Intel Xeon), summing to 12 min."]}}